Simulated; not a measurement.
{"formula": "Cs3AgCa2F9", "space_group": "C2/m", "property": "Bader charges", "method": {"name": "r²SCAN, with Bader's analysis of the density", "program": "our DFT code", "known_error": "In our tests on over 100 crystals, our DFT code's and VASP's mean charges of an element differed by 0.01 e in the median, and by about 0.3 e at most, in perchlorates, where our DFT code's match a calculation with all the electrons."}, "notes": ["Sites are numbered by element in the order of the structure's list, and are given only where an element's atoms differ by 0.05 e or more.", "A Bader charge is not an oxidation state: in a salt it's usually smaller, and in an alloy it also counts how the atoms share the space.", "Our own script averages the atoms' charges, and gives any maximum of the density on a bond between two like atoms of a non-metal or metalloid to those atoms.", "The remaining notes are on the crystal's structure and ground state.", "r²SCAN can choose the wrong magnetic order, or give one to a crystal that really has none."], "caution": "The crystal's structure or ground state is in some doubt; see the notes after the results.", "values": {"mean_charges_e": {"Cs": 0.91, "Ag": 1.27, "Ca": 1.67, "F": -0.81}, "charges_of_unlike_sites_e": {"F1": -0.85, "F2": -0.86, "F3": -0.75, "F4": -0.82}, "mean_basin_volumes_Å3": {"Cs": 32.2, "Ag": 14.8, "Ca": 11.5, "F": 15.4}}, "structure": {"cell": {"a": 10.914, "b": 6.42, "c": 7.801, "beta": 91.79}, "sites": [["Cs", "2a", 0, 0, 0], ["Cs", "4i", 0.3364, 0, 0.3385], ["Ag", "2c", 0, 0, 0.5], ["Ca", "4i", 0.331, 0, 0.8344], ["F", "2b", 0, 0.5, 0], ["F", "4e", 0.25, 0.25, 0], ["F", "4i", 0.155, 0, 0.6624], ["F", "8j", 0.0894, 0.2537, 0.3318]], "relaxed_in": "r²SCAN", "starting_structure": "a calculated one from the Alexandria database"}, "ground_state": {"method": "r²SCAN", "program": "our DFT code", "energy_above_hull_meV_per_atom": 28, "magnetic_order": "ferromagnetic", "kind_of_order_is_decided_in_this_method": false}, "notes_on_the_results": {"notes": ["The remaining notes are on the crystal's structure and ground state.", "The crystal's relaxation began in space group P-3m1 with 15 atoms in the primitive cell, and didn't keep that symmetry.", "The magnetic order is undecided, since the lowest states are too close to rank with confidence.", "Without a U, the gap in r²SCAN of a compound with moments on an open d shell can be several times too narrow."]}, "run_times": {"this_property": ["Our DFT code, r²SCAN single point with Bader charges (15 atoms, 144 k-points, spin-polarised): 33 s on 16 vCPUs (Intel Xeon)."]}}